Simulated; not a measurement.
{"formula": "YRuRh2B", "space_group": "P4/mmm", "property": "orbital make-up of the electronic states", "method": {"name": "r²SCAN, with Löwdin's projections of the states", "program": "our DFT code", "known_error": "In our tests on 61 crystals, our DFT code and VASP agreed within 0.05 eV on a centre and 1 point on a share nine times in ten, but another choice of orbitals often changes a share by 10 to 60% of itself, and typically moves a centre by 0.1 eV, or by 0.3 for an early metal's d and 0.7 for a metal's p."}, "notes": ["Our DFT code projects the states on free atoms' orbitals, made orthogonal by Löwdin's method, and our own script averages over energy, so counts and shares are approximate.", "A shell's centre is the mean energy of the middle 80% of its filled states, over all its element's atoms, and its marks are the means around their 10% and 90% points. Its count includes its share of the bonds, so a formally empty shell has one too.", "Energies are from the Fermi level, and states are counted down to −12 eV, or −17 for Y 4d and B 2p. A shell may have gaps between its marks, so its centre is a mean and needn't be a level. Weight in a distant band can pull a mark far out, and the centre too.", "Densities of states are of both spins, and are converged to about 5%, except beside narrow peaks and in dips. Those at the Fermi level are averaged over about 0.1 eV, so beside a steep edge they take in its tail.", "The rest of the states lies in shells that aren't named, such as most elements' outer s, or in no orbital, as between the atoms. Most metals' empty p shells aren't projected on, so their neighbours' counts and shares take in part of that weight.", "The d shell of Y is wide enough to take in part of the neighbours' states, so its weight in the filled states and at the Fermi level can be too high."], "values": {"filled_shells": {"Y 4d": {"electrons_per_atom": 2.0, "centre_eV": -2.4, "lower_mark_eV": -4.6, "upper_mark_eV": -0.6}, "Ru 4d": {"electrons_per_atom": 7.3, "centre_eV": -1.99, "lower_mark_eV": -4.7, "upper_mark_eV": -0.5}, "Rh 4d": {"electrons_per_atom": 8.2, "centre_eV": -2.72, "lower_mark_eV": -5.0, "upper_mark_eV": -1.0}, "B 2p": {"electrons_per_atom": 2.4, "centre_eV": -4.19, "lower_mark_eV": -6.0, "upper_mark_eV": -1.1}}, "states_at_the_fermi_level_per_eV_per_atom": 0.53, "mean_states_per_eV_per_atom_in_ranges_from_the_fermi_level": {"−1.5 to 0 eV": 1.06, "−0.3 to 0 eV": 0.54, "0 to 0.3 eV": 0.62, "0 to 1.5 eV": 0.28}, "shares_at_the_fermi_level_percent": {"Rh 4d": 51, "Ru 4d": 36, "Y 4d": 4, "B 2p": 2, "the rest": 7}, "states_at_the_fermi_level_per_eV_per_atom_of_its_element": {"Y 4d": 0.11, "Ru 4d": 0.96, "Rh 4d": 0.68, "B 2p": 0.044}}, "structure": {"cell": {"a": 4.159, "c": 4.205}, "sites": [["Y", "1a", 0, 0, 0], ["Ru", "1c", 0.5, 0.5, 0], ["Rh", "2e", 0, 0.5, 0.5], ["B", "1d", 0.5, 0.5, 0.5]], "relaxed_in": "r²SCAN", "starting_structure": "a calculated one from the Alexandria database"}, "ground_state": {"method": "r²SCAN", "program": "our DFT code", "energy_above_hull_meV_per_atom": 46, "magnetic_order": "none"}, "notes_on_the_results": {"notes": ["Within 1.5 eV of the Fermi level the density of states, per eV and atom and averaged over about 0.1 eV, is highest (1.59) at −0.80 eV. Within 1.5 eV of the Fermi level it is lowest (0.032) at +1.05 eV."]}, "run_times": {"this_property": ["Our DFT code, r²SCAN single point with density of states (5 atoms, 9×9×9 k-mesh, 16×16×16 k-mesh for the density of states): 44 s on 4 vCPUs (Intel Xeon)."]}}